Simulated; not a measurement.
{"formula": "Li3N", "space_group": "P6/mmm", "property": "how the gap and the moments change with volume and pressure", "method": {"name": "a calculation under pressure, starting from the crystal as relaxed in LAK", "program": "VASP 6.6.1", "run_in": "LAK", "as_run": ["VASP calculated the response to pressure, in LAK."], "in_general": "The crystal is held at 2% less and more volume, or 1% if its gap is narrow, with its shape and atoms relaxed, in the ground state's own method and magnetic order. The gap is that method's own, and not a hybrid's. No slope counts where the two sides differ widely, as when another band edge or spin state takes over. Our DFT code or VASP gives each cell's forces, stress, moments and levels. Our DFT code relaxes the atoms, and our own scripts do so for VASP, whose stress they correct for its cutoff. They also choose the cells and take differences."}, "values": {"gap's_slope_with_the_logarithm_of_the_volume_in_eV": -3.04, "gap's_slope_with_pressure_in_meV_per_GPa": 55.6, "least_direct_gap's_slope_with_the_logarithm_of_the_volume_in_eV": -3.25, "growth_of_the_moments_for_1%_more_volume_in_%": null, "bulk_modulus_under_hydrostatic_pressure_in_GPa": 55}, "structure": {"cell": {"a": 3.607, "c": 3.854}, "sites": [["Li", "1a", 0, 0, 0], ["Li", "2d", "1/3", "2/3", 0.5], ["N", "1b", 0, 0, 0.5]], "relaxed_in": "LAK", "starting_structure": "a measured one from the Crystallography Open Database"}, "notes_on_the_results": {"notes": ["VASP calculated the response to pressure, in LAK.", "Under pressure: with 2% less and more volume (steps of 0.02 in ln V), and the shape and atoms relaxed, the pressure changes by +1.22 and −0.97 GPa, which is a bulk modulus of 54.7 GPa. Each 1% of volume changes a by 0.34% and c by 0.32%.", "The LAK gap changes by +62 meV when squeezed and by −59 meV when stretched, so dE/d ln V is −3.04 eV and dE/dP is 55.6 meV per GPa.", "The least direct gap changes by +66 meV when squeezed and by −63 meV when stretched, so its dE/d ln V is −3.25 eV and its dE/dP is 59.4 meV per GPa."]}, "run_times": {"this_calculation": ["The learned potential PET-OMat, finite-difference Hessian to precondition DFT's relaxation, 7 runs (4 atoms): 1 to 2 s each on 4 vCPUs (Intel Xeon), summing to 8 s.", "VASP, LAK relaxation in a fixed cell, 7 runs (4 atoms, 10×10×10 k-mesh, 1 step): 45 to 54 s each on 4 vCPUs (AMD EPYC), summing to 5.8 min.", "VASP, LAK single point with band energies, 3 runs (4 atoms, 294 k-points, bands at 58 k-points): 47 to 54 s each on 4 vCPUs (AMD EPYC), summing to 2.5 min.", "Together these used 34 vCPU-minutes."]}}